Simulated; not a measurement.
{"formula": "SmTbO2Se", "space_group": "P3m1", "property": "band gap", "method": {"name": "HSE06, without phonons or spin–orbit coupling", "program": "our DFT code", "known_error": "In our tests on six semiconductors with 4f electrons in the core, HSE06's gap was narrower than the measured one, mostly an edge of absorption, by 0.35 eV on average and by up to 0.6."}, "notes": ["Real 4f levels can lie within the gap, and absorb light below it.", "The remaining notes are on the crystal's structure and ground state.", "Sm and Tb are calculated as trivalent, with their 4f electrons held in the core, so those moments and levels are left out. Their PAW files are pslibrary's, regenerated with an added f projector that was set by agreement with VASP."], "structure": {"cell": {"a": 3.893, "c": 6.882}, "sites": [["Sm", "1a", 0, 0, 0], ["Tb", "1b", "1/3", "2/3", 0.4199], ["O", "1a", 0, 0, 0.3397], ["O", "1b", "1/3", "2/3", 0.0892], ["Se", "1c", "2/3", "1/3", 0.7067]], "relaxed_in": "r²SCAN", "starting_structure": "a calculated one from the Open Quantum Materials Database"}, "values": {"band_gap_eV": 3.12, "gap_type": "indirect", "valence_top_at": "A", "conduction_bottom_at": "K", "least_direct_gap_eV": 3.45, "least_direct_gap_at": "Γ"}, "ground_state": {"method": "r²SCAN", "program": "our DFT code", "energy_above_hull_meV_per_atom": 4, "band_gap_eV": 2.51, "magnetic_order_without_4f_moments": "none"}, "notes_on_the_results": {"notes": ["The remaining notes are on the crystal's structure and ground state.", "Sm's empty 4f level may really lie below the conduction band, and narrow the gap. Tb's filled 4f level can really lie above the anions' bands, and narrow the gap greatly. Tb₂O₃'s measured optical gap is 3.8 eV (quoted by Gillen et al., arXiv:1208.0503), while in our test HSE06 gave 5.1 with Tb's 4f shell frozen."]}, "run_times": {"this_property": ["Our DFT code, HSE06 single point (5 atoms, 144 k-points): 18 s on 16 vCPUs (Intel Xeon)."]}}